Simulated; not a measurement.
{"formula": "RbNa2PO4", "space_group": "I-42m", "property": "spin–orbit splittings at the band edges", "method": {"name": "r²SCAN with spin–orbit coupling", "program": "dft", "known_error": "In our tests on 11 semiconductors with no atom heavier than tellurium, r²SCAN's split-off energies were typically 5% under the measured ones (in Carrier and Wei, arXiv:cond-mat/0403409), while its gaps are usually too narrow, and its spin splittings have had only one test against measurement (Sakano et al., arXiv:1205.3005)."}, "notes": ["The bands, and so the gap, were made self-consistent with spin–orbit coupling, with no atom moved.", "Coordinates of k are in the reciprocal axes of the conventional cell.", "The remaining notes are on the crystal's structure and ground state.", "The gap in r²SCAN is typically 20 to 30% too narrow, by our tests."], "values": {"r²SCAN_gap_without_the_coupling_eV": 4.94, "r²SCAN_gap_with_the_coupling_eV": 4.94, "valence_top_at": "zone-boundary point k = (0.5, 0.5, 0)", "conduction_bottom_at": "Γ", "valence_spin_splitting_meV": 0, "valence_spin_splitting_coefficient_α_eV_Å": "under 0.05", "conduction_spin_splitting_meV": 0, "conduction_spin_splitting_coefficient_α_eV_Å": "under 0.05"}, "structure": {"cell": {"a": 5.64, "c": 7.307}, "sites": [["Rb", "2a", 0, 0, 0], ["Na", "4d", 0, 0.5, 0.25], ["P", "2b", 0, 0, 0.5], ["O", "8i", 0.1594, 0.1594, 0.3782]], "relaxed_in": "r²SCAN", "starting_structure": "a calculated one, made by putting other elements into a structure from the Materials Project or the Crystallography Open Database and relaxing it with the learned potential PET-OMat"}, "ground_state": {"method": "r²SCAN", "program": "dft", "energy_above_hull_meV_per_atom": 2, "magnetic_order": "none"}, "notes_on_the_results": {"notes": ["Without the coupling, the valence edge at the zone-boundary point k = (0.5, 0.5, 0) has three levels within 193 meV. With it, the second pair of levels there lies 171 meV lower than the first, and the third 196 meV lower. The closest fit to one threefold level has a split-off energy of 16 meV. That doesn't count as a value, since unrelated levels can fit so small an energy by chance.", "Without the coupling, the conduction edge isn't a threefold level that lies clear of the other bands, so it gets no split-off energy.", "Spins at the valence edge: the band's two branches lie within 1 meV of each other. Near the zone-boundary point k = (0.5, 0.5, 0) they have no splitting that is linear in k, or one with a coefficient under 0.05 eV Å. The fit gives about 0.007, which is too small to be resolved here.", "Spins at the conduction edge: the band's two branches lie within 1 meV of each other. Near Γ they have no splitting that is linear in k, or one with a coefficient under 0.05 eV Å."]}, "run_times": {"this_property": ["r²SCAN+SOC single point with band energies (8 atoms, 72 k-points, with a search for the band edges over many further k-points): 10 s on 16 vCPUs (AMD EPYC)."]}}